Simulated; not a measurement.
{"formula": "SiP2Se6", "space_group": "R3", "property": "dielectric response", "method": {"name": "r²SCAN perturbation theory for the field, and r²SCAN+rVV10 finite displacements for the vibrations, at 0 K", "program": "dft", "known_error": "In our tests against measurements, in r²SCAN, electronic permittivities of main-group and closed-shell compounds were typically 4% too high (65 crystals), and static ones under 20 were 4% off (85, mostly measured at room temperature)."}, "notes": ["In our tests on crystals that have gaps under 1.5 eV and no Pb or Bi, the electronic permittivity was up to 40% off.", "The indices and the reflectance, at normal incidence, hold well below the gap and above the vibrations, and the polarisability is by Clausius and Mossotti's relation. A single permittivity is a mean over directions, and the single index and the reflectance follow from the mean electronic permittivity. The principal indices are listed lowest first, and the birefringence is their spread.", "Tensors have x along a and y in the plane of a and b, and a Born tensor is that of the atom at its site's listed position, with a row for each direction of the field. An element's sites are numbered in the structure's order.", "The listed frequencies are harmonic, at Γ and transverse, with each degenerate set given once. Stability away from Γ wasn't calculated.", "The static permittivity is for a cell that keeps its shape, so it leaves out any part from a piezoelectric strain.", "The remaining notes are on the crystal's structure and ground state.", "The gap in r²SCAN+rVV10 is typically 20 to 30% too narrow, by our tests."], "caution": "Some of these results are doubtful; see the notes after them.", "structure": {"cell": {"a": 6.192, "c": 19.781}, "sites": [["Si", "3a", 0, 0, 0], ["P", "3a", 0, 0, 0.2768], ["P", "3a", 0, 0, 0.3874], ["Se", "9b", 0.0062, 0.3055, 0.0821], ["Se", "9b", 0.0055, 0.703, 0.9169]], "relaxed_in": "r²SCAN+rVV10", "starting_structure": "a calculated one from the Alexandria database"}, "values": {"static_permittivity": 11.5, "electronic_permittivity": 8.33, "ionic_permittivity": 3.16, "refractive_index": 2.89, "principal_refractive_indices": [2.32, 3.131, 3.131], "birefringence": 0.811, "reflectance_below_the_gap": 0.236, "electronic_polarisability_Å3_per_formula_unit": 37.1, "static_permittivity_tensor": [[14.3, 0, 0], [0, 14.3, 0], [0, 0, 5.85]], "electronic_permittivity_tensor": [[9.8, 0, 0], [0, 9.8, 0], [0, 0, 5.38]], "born_charges_e": [{"site": "Si", "mean": 3.5, "tensor": [[3.96, -0.02, 0], [0.02, 3.96, 0], [0, 0, 2.59]]}, {"site": "P1", "mean": 1.69, "tensor": [[2.26, 1.23, 0], [-1.23, 2.26, 0], [0, 0, 0.55]]}, {"site": "P2", "mean": 1.69, "tensor": [[2.3, -1.2, 0], [1.2, 2.3, 0], [0, 0, 0.48]]}, {"site": "Se1", "mean": -1.16, "tensor": [[-1.35, 0.3, 0.18], [0.17, -1.52, -0.33], [0.1, -0.29, -0.6]]}, {"site": "Se2", "mean": -1.14, "tensor": [[-1.16, 0.07, 0.18], [0.2, -1.65, -0.36], [0.13, -0.26, -0.6]]}], "infrared_active_frequencies_cm-1": [67, 92, 99, 101, 130, 138, 163, 168, 171, 210, 260, 261, 394, 421, 438, 496], "permittivity_that_each_adds": [0.02, 0.0, 0.0, 0.85, 0.01, 0.0, 0.03, 0.0, 0.0, 0.0, 1.91, 0.02, 0.13, 0.13, 0.06, 0.0], "other_optical_frequencies_cm-1": [], "highest_polar_longitudinal_frequency_cm-1": 496}, "ground_state": {"method": "r²SCAN+rVV10", "program": "dft", "energy_above_hull_meV_per_atom": 12, "magnetic_order": "none"}, "notes_on_the_results": {"notes": ["The least direct gap is only 1.41 eV in r²SCAN+rVV10, whose gaps are usually too narrow, so the electronic permittivity and the figures that grow with it may be too large. In our tests r²SCAN's ε∞ was 7% above measurement in GaAs, but 29% in Cu₂O, whose band edge has d states.", "Of the 3.16 that the ions add to the mean permittivity, 1.91 comes from the vibration at 260 cm⁻¹ (kinetic energy 80% Si and 15% Se) and 0.85 from that at 101 cm⁻¹ (94% Se). The polar vibrations' mean frequency, weighted by what each adds and taken over inverse squares, is 165 cm⁻¹.", "The lowest optical vibration's kinetic energy is 97% Se, and the highest one's 98% P."]}, "run_times": {"this_property": ["r²SCAN+rVV10 finite-difference Γ-point phonons with their ground state (9 atoms, 100 k-points): 2.5 min on 16 vCPUs (Intel Xeon).", "r²SCAN DFPT permittivity and Born charges with their ground state (9 atoms, 100 k-points, further k-points of its own for the field's response): 88 s on 16 vCPUs (Intel Xeon).", "Together these used 63 vCPU-minutes."]}}